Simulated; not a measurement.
{"formula": "Ta5CuS", "space_group": "F-43m", "property": "electric field gradients and quadrupole couplings", "method": {"name": "r²SCAN", "program": "dft", "known_error": "In our tests on 74 crystals, 83 quadrupole couplings of various elements lay typically 10% from the measured ones, and within 25% four times in five, though small ones can be far off."}, "notes": ["The gradients are for atoms at rest. Vzz is the tensor's principal value of largest size. A coupling is the size of eQVzz/h, for the isotope's tabulated quadrupole moment Q (Stone, IAEA, INDC(NDS)-0833, 2021). A site's number counts its element's sites in the structure's order.", "Spin–orbit coupling is left out, which can move the gradients at and beside Ta. In our tests it moved some heavy elements' by next to nothing, and Bi's in Bi₂Se₃ by over half."], "caution": "Some of these results are doubtful; see the notes after them.", "structure": {"cell": {"a": 12.362}, "sites": [["Ta", "16e", 0.0812, 0.0812, 0.0812], ["Ta", "16e", 0.8615, 0.8615, 0.8615], ["Ta", "24f", 0.2849, 0, 0], ["Ta", "24g", 0.0482, 0.25, 0.25], ["Cu", "16e", 0.6473, 0.6473, 0.6473], ["S", "16e", 0.3785, 0.3785, 0.3785]], "relaxed_in": "r²SCAN", "starting_structure": "a guess, made by putting other elements into another crystal's structure, and relaxing or resizing it with learned potentials"}, "values": {"sites": {"Ta1": {"Vzz_1e21_V_per_m2": 8.92, "asymmetry": 0.0, "isotope": "181Ta", "quadrupole_coupling_size_MHz": 684, "highest_NQR_line_MHz": 146}, "Ta2": {"Vzz_1e21_V_per_m2": 8.29, "asymmetry": 0.0, "isotope": "181Ta", "quadrupole_coupling_size_MHz": 635, "highest_NQR_line_MHz": 136}, "Ta3": {"Vzz_1e21_V_per_m2": 7.69, "asymmetry": 0.67, "isotope": "181Ta", "quadrupole_coupling_size_MHz": 590, "highest_NQR_line_MHz": 120}, "Ta4": {"Vzz_1e21_V_per_m2": -20.3, "asymmetry": 0.72, "isotope": "181Ta", "quadrupole_coupling_size_MHz": 1554, "highest_NQR_line_MHz": 314}, "Cu": {"Vzz_1e21_V_per_m2": 1.67, "asymmetry": 0.0, "Vzz_axis": "along ⟨111⟩", "isotope": "63Cu", "quadrupole_coupling_size_MHz": 8.9, "highest_NQR_line_MHz": 4.45}, "S": {"Vzz_1e21_V_per_m2": -1.87, "asymmetry": 0.0, "isotope": "33S", "quadrupole_coupling_size_MHz": 3.14, "highest_NQR_line_MHz": 1.57}}}, "ground_state": {"method": "r²SCAN", "program": "dft", "energy_above_hull_meV_per_atom": 18, "magnetic_order": "none"}, "notes_on_the_results": {"notes": ["Among the atoms of Cu, Vzz lies along 4 different directions.", "By Löwdin's projections, Cu's d orbitals hold 9.60 electrons, and dxy + dx²−y² − (dxz + dyz)/2 − dz² is −0.04, with z along the axis of Vzz. These counts move charge from anions to cations, so they compare only between sites with like neighbours, and to about 0.03 electron. A positive imbalance makes Vzz more positive, but uneven p orbitals, which aren't counted, often outweigh it.", "At Ta1, Ta2, Ta3, Ta4 and S, a coarser mesh of k-points may change the gradient by up to a quarter, or by 0.04 × 10²¹ V/m² where it is small."]}, "run_times": {"this_property": ["r²SCAN single point with electric field gradients (28 atoms, 6×6×6 k-mesh): 30 s on 16 vCPUs (Intel Xeon).", "r²SCAN single point with electric field gradients (28 atoms, 5×5×5 k-mesh): 61 s on 4 vCPUs (Intel Xeon).", "r²SCAN single point (28 atoms, 6×6×6 k-mesh): 43 s on 16 vCPUs (Intel Xeon).", "Together these used 24 vCPU-minutes."]}}